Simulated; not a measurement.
{"formula": "Y2Mg17", "space_group": "R-3m", "property": "surface energy and work function", "of": {"face": "(1 0 -1 1)", "termination": "half a plane of Mg, with 2 Mg at 1.13 Å, Y at 1.30 Å, 2 Mg at 1.49 Å, Mg at 2.59 Å and Mg at 3.06 Å beneath it as cut"}, "method": {"name": "r²SCAN on a slab", "program": "dft", "known_error": "In our r²SCAN tests, work functions were 0.2 eV too low on average and up to 0.7 (37 faces of 16 crystals), and five elements' mean surface energies within 21% of measurement; compounds' are untested."}, "notes": ["The surface stress is rough: in our test on one face of a metal, it went from 0.8 to 1.9 N/m with the mesh and the thickness.", "The cut leaves half of one plane on each side, and a face that ends in a whole plane can have very different values.", "The cut breaks 18.5 Mg–Mg (2.90 to 3.11 Å) and 18.5 Y–Mg (3.55 to 4.01 Å) bonds per nm², for the two new faces together.", "The slab is bare and stoichiometric. A learned potential (PET-OMat) chose its cut and starting positions, from which r²SCAN relaxed it. A reconstruction may have been missed, and no other thickness was tried."], "values": {"surface_energy_J_per_m2": 0.82, "work_function_eV": 3.65, "tensile_surface_stress_averaged_over_directions_N_per_m": 0.4, "outer_atoms_move_out_from_slab_middle_A": {"Mg": -0.04}}, "structure": {"cell": {"a": 10.183, "c": 15.167}, "sites": [["Y", "6c", 0, 0, 0.3295], ["Mg", "6c", 0, 0, 0.0992], ["Mg", "9d", 0.5, 0, 0.5], ["Mg", "18f", 0.3044, 0, 0], ["Mg", "18h", 0.1628, 0.8372, 0.4855]], "relaxed_in": "r²SCAN", "starting_structure": "a calculated one from the Alexandria database", "slab": {"atoms": 76, "thickness_A": 15.2, "surface_cell": {"a": 7.75, "b": 15.51, "gamma": 82.1}}}, "ground_state": {"method": "r²SCAN", "program": "dft", "energy_above_hull_meV_per_atom": 14, "magnetic_order": "none"}, "notes_on_the_results": {"notes": ["Another cut of this face gives 0.82 J/m², as the mean of its two sides."]}, "run_times": {"this_property": ["The learned potential PET-OMat, first guess at the structure, which DFT may not use (19 atoms): 10 s on 4 vCPUs (AMD EPYC).", "The learned potential PET-OMat, screening and relaxations of candidate slabs, 3 runs (at most 112 atoms): from 2.6 min (1 face) to 5.1 min (12 faces) on 16 vCPUs (AMD EPYC), summing to 11 min.", "r²SCAN relaxation in a fixed cell, 7 runs (cell with vacuum): from 75 s (38 atoms, 20 k-points, 4 steps) to 2.9 min (76 atoms, 10 k-points, 5 steps) on 16 vCPUs (Intel Xeon), summing to 12 min.", "r²SCAN single point, 12 runs: from 30 s (19 atoms, 441 k-points) to 2.4 min (76 atoms, 21 k-points, cell with vacuum) on 16 vCPUs (Intel Xeon), summing to 15 min.", "Together these used 10 vCPU-hours.", "These runs were for 7 cuts of its faces together."]}}